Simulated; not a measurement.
{"formula": "Na2BaNpCl8", "space_group": "P2/m", "property": "magnetic ground state among collinear orders", "method": {"name": "r²SCAN+rVV10", "program": "dft", "known_error": "On compounds of Ce, Yb and the actinides in our tests, it told rightly whether a magnet has a net moment or is an antiferromagnet in 29 of 41, and gave moments to 30 of 43 that have no magnetic order."}, "notes": ["The moments are spins alone, and a site's is that within a sphere whose radius is about 0.4 of its atom's shortest bond.", "The values with spin–orbit coupling rest on a further run, with no atom moved and the spins started along c. All the others leave it out. A small change in an actinide's spin doesn't show that the coupling matters little.", "A partly filled 5f shell has several states in r²SCAN, and a calculation can end in one that is up to 0.1 eV per atom above the lowest, with another gap and another ranking of the magnetic orders.", "The moments on neptunium are the spins alone, without the orbital moment, which opposes the spin and is usually as large or larger. The real moments on neptunium, and their order, may be quite different, or they may vanish.", "r²SCAN puts the filled 5f levels of neptunium too high and the empty ones too low, so the real gap may be much wider than r²SCAN's, as it was by 1.5 to 2 eV in our tests of three dioxides."], "caution": "Some of these results are doubtful; see the notes after them.", "values": {"magnetic_order": "ferromagnetic", "kind_of_order_is_decided_in_this_method": false, "net_moment_μB_per_formula_unit": 3.0, "magnetisation_T": 0.098, "site_moments_μB": {"Np": 2.86}, "with_spin_orbit": {"sizes_of_spin_moments_μB": {"Np": 2.72}, "net_spin_moment_μB_per_formula_unit": 2.87}, "without_it_on_the_same_k_points": {"sizes_of_spin_moments_μB": {"Np": 2.86}, "net_spin_moment_μB_per_formula_unit": 3.0}, "list_of_orders": [{"order": "spins opposed in half of the Np–Np pairs at 6.17 Å, half at 6.47 Å and all at 8.91 Å", "energy_meV_per_magnetic_atom": -0.6}, {"order": "spins opposed in all of the Np–Np pairs at 6.17 Å, none at 6.47 Å and all at 8.91 Å", "energy_meV_per_magnetic_atom": -0.6}, {"order": "spins opposed in none of the Np–Np pairs at 6.17 Å, none at 6.47 Å and all at 8.91 Å", "energy_meV_per_magnetic_atom": -0.6}, {"order": "spins opposed in none of the Np–Np pairs at 6.17 Å, all at 6.47 Å and all at 8.91 Å", "energy_meV_per_magnetic_atom": -0.5}, {"order": "parallel spins", "energy_meV_per_magnetic_atom": 0}]}, "structure": {"cell": {"a": 6.171, "b": 8.912, "c": 6.475, "beta": 89.35}, "sites": [["Na", "2i", 0, 0.2387, 0], ["Ba", "1g", 0.5, 0, 0.5], ["Np", "1h", 0.5, 0.5, 0.5], ["Cl", "2m", 0.1082, 0, 0.7606], ["Cl", "2n", 0.1624, 0.5, 0.7441], ["Cl", "4o", 0.3487, 0.2868, 0.2628]], "relaxed_in": "r²SCAN+rVV10", "starting_structure": "a calculated one from the Alexandria database"}, "ground_state": {"method": "r²SCAN+rVV10", "program": "dft", "energy_above_hull_meV_per_atom": 77}, "notes_on_the_results": {"notes": ["By their coarse meshes of k-points, the list's energies can be several meV off.", "The lowest orders that were compared lie within 1 meV per magnetic atom of each other, so in this method the crystal would order only below about 10 K, if at all, unless other pairs of spins couple more strongly.", "The crystal's relaxation moved far from the starting structure.", "The magnetic order is undecided, since the lowest states are too close to rank with confidence. One of them has opposed spins and no net moment, and the values are for another.", "No state is clearly lower than this one, of those found from ten collinear starts. The list's distances and energies, per Np, are from rougher runs with fewer k-points, on the structure relaxed from parallel spins. With the full k-points, and relaxed only where that promised a gain, the best other state lies 0.1 meV per Np lower. That is so slight that parallel spins are shown by convention. In the rougher runs, an opposed order at −0.5 meV per Np has a gap in r²SCAN+rVV10 that is 0.06 eV wider than parallel spins'. The list leaves out further states, from −0.5 up."]}}